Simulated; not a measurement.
{"formula": "Mg2ZnInGa", "space_group": "P2_1/m", "property": "relaxed structure and formation energy", "method": {"name": "r²SCAN", "program": "dft", "known_error": "On alloys and other crystals with few anions or none in our tests, it missed measured formation enthalpies by 0.05 eV per atom and volumes by 1.5% on average. Its competing phases and elements may have used any of our builds. Put on one zero, their energies agreed within 0.13 meV per atom in nine of ten, but about one magnetic run in fifty ended in another state."}, "notes": ["The hull is built from a list of measured and predicted phases of these elements, in the same method. Most of those were relaxed by a learned potential and then loosely by DFT, which in a few left the potential's cell as it was.", "The states at the Fermi level are averaged over about 0.1 eV.", "A label such as Mg1 counts that element's sites, in the structure's order.", "Our list of phases has no other structure of this formula, so none was compared."], "caution": "Some of these results are doubtful; see the notes after them.", "structure": {"cell": {"a": 6.501, "b": 4.043, "c": 7.829, "beta": 89.81}, "sites": [["Mg", "2e", -0.0198, 0.25, 0.3238], ["Mg", "2e", 0.4943, 0.25, 0.1986], ["Zn", "2e", 0.7192, 0.25, 0.624], ["In", "2e", 0.8357, 0.25, 0.9574], ["Ga", "2e", 0.3257, 0.25, 0.5721]], "relaxed_in": "r²SCAN", "before_relaxation": {"source": "a calculated one from the Alexandria database", "space_group": "P2_1/m", "cell": {"a": 6.802, "b": 4.251, "c": 7.064, "beta": 90.19}, "sites": [["Mg", "2e", 0.0275, 0.25, 0.3431], ["Mg", "2e", 0.4661, 0.25, 0.1821], ["Zn", "2e", 0.665, 0.25, 0.563], ["In", "2e", 0.8379, 0.25, 0.9499], ["Ga", "2e", 0.2784, 0.25, 0.6788]]}}, "values": {"formation_energy_eV_per_atom": -0.09, "energy_above_hull_meV_per_atom": 65, "cohesive_energy_eV_per_atom": 2.12, "band_gap_eV": 0.0, "states_at_fermi_level_per_eV_per_atom": 0.31, "unenhanced_sommerfeld_coefficient_mJ_per_K2_per_mol_of_atoms": 0.73, "density_g_per_cm3": 4.82, "volume_Å3_per_atom": 20.58, "magnetic_order": "none", "dimensions_of_bonding": 3, "is_polar": false, "nearest_neighbours_Å": {"Zn–Ga": 2.56, "Zn–In": 2.72, "Mg–Zn": 2.82}, "neighbours": {"Mg1": "3 Zn (2 at 2.84 and 1 at 2.89 Å), 3 Ga (2 at 2.95 and 1 at 2.98 Å), 3 In (1 at 3.02 and 2 at 3.22 Å) and 4 Mg (1 at 3.31, 2 at 3.43 and 1 at 3.48 Å)", "Mg2": "2 Zn at 2.82 Å, 3 In (1 at 2.91 and 2 at 3.19 Å), 3 Ga (2 at 2.95 and 1 at 3.12 Å) and 2 Mg at 3.31 and 3.48 Å", "Zn": "3 Ga (2 at 2.56 and 1 at 2.59 Å), 1 In at 2.72 Å and 5 Mg (2 at 2.82, 2 at 2.84 and 1 at 2.89 Å)", "In": "1 Zn at 2.72 Å, 6 Mg at 2.91 to 3.22 Å and 2 In at 3.02 Å", "Ga": "3 Zn (2 at 2.56 and 1 at 2.59 Å) and 6 Mg (4 at 2.95, 1 at 2.98 and 1 at 3.12 Å)"}, "shortest_distances_of_other_pairs_Å": {"Ga–Ga": 3.24}, "lowest_mixture_of_other_formulas": [{"formula": "MgZn2", "space_group": "P6_3/mmc", "share_of_atoms": 0.3, "formation_energy_eV_per_atom": -0.165, "structure_is_from": "the Materials Project"}, {"formula": "MgInGa", "space_group": "F-43m", "share_of_atoms": 0.3, "formation_energy_eV_per_atom": -0.144, "structure_is_from": "Alexandria"}, {"formula": "MgGa", "space_group": "Cmcm", "share_of_atoms": 0.2, "formation_energy_eV_per_atom": -0.173, "structure_is_by_analogy": true}, {"formula": "MgIn", "space_group": "P4/mmm", "share_of_atoms": 0.2, "formation_energy_eV_per_atom": -0.136, "structure_is_from": "the Materials Project"}], "energy_above_that_mixture_meV_per_atom": 65}, "notes_on_the_results": {"notes": ["DFT reaches this structure both by itself and after a learned potential has taken the relaxation's first steps. No distortion of lower symmetry was looked for, except any that an order of spins or orbitals brings, so the crystal may be unstable against one.", "The crystal's relaxation moved far from the starting structure.", "The formation energy is relative to hcp Mg, hcp Zn, tetragonal In and α-Ga.", "No moments survive from a start with parallel spins."]}, "run_times": {"relaxation_and_ground_state": ["The learned potential PET-MAD, first guess at the structure, which DFT may not use (10 atoms): 13 s on 4 vCPUs (AMD EPYC).", "r²SCAN single point, 3 runs (10 atoms): from 11 s (168 k-points, light settings) to 21 s (48 k-points, spin-polarised) on 4 vCPUs, summing to 52 s.", "r²SCAN single point, 2 runs (10 atoms): 8 s (168 k-points, spin-polarised, light settings) and 11 s (420 k-points) on 16 vCPUs (AMD EPYC).", "r²SCAN relaxation, 4 runs (10 atoms): from 9 s (80 k-points, 5 steps) to 28 s (420 k-points, 7 steps) on 16 vCPUs (AMD EPYC), summing to 68 s.", "r²SCAN single point with band energies (10 atoms, 216 k-points, bands at 303 k-points): 22 s on 16 vCPUs (Intel Xeon).", "Together these used 33 vCPU-minutes."]}}